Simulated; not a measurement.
{"compound": "Zr2(NMe2)8", "formula": "C16H48N8Zr2", "g_per_mol": 535.1, "ligands_with_charges_guessed_from_their_bond_lengths": {"NMe2": "C[N-]C, bound 6 by 1 N, 2 by 1 N to 2 metal atoms in the start"}, "crystal": "This packing is hypothetical. The start is the measured structure of Hf2(NMe2)8 (at 173 K, Cai et al., 2007, doi:10.1021/ic7010293; COD 4339768), with its Hf replaced by Zr. A real crystal of the compound, if there is one, may pack or join in another way, which would probably make it less volatile. As it's used here, it's in C2/c and is made of molecules, with 2 C16H48N8Zr2 in a primitive cell.", "method": "Plane-wave PAW DFT in VASP 6.6.1, at 520 eV, without spin–orbit coupling. rev-vdW-DF2 relaxed the crystal, with its cell and in its starting symmetry unless a mode at Γ proved clearly unstable, and the free molecule. r²SCAN-D4, r²SCAN+rVV10 and, in all but the dearest crystals, PBE0-D4 are single points on those structures. The compound is taken to stay this crystal and to evaporate whole: melting, other crystal forms, the loss of a ligand and decomposition weren't calculated, so a value doesn't show that it can be sublimed. Each molecule is in a cube that keeps it over 9 Å from its images, with a dipole correction. The crystal's k-mesh is 2×2×1 for its energies, in a primitive cell of 8.5×11.0×15.8 Å, and repeats over at least 10.5 Å for its relaxation. PBE0's exact exchange is cut off at 7 Å in both phases. No other size of molecule was tried in the vapour. Every method shares rev-vdW-DF2's harmonic vibrations. The crystal has no thermal expansion or disorder, which overstates the entropy of sublimation and the pressure. The gas is ideal, with one conformer and any mirror image. Above its melting point the real pressure is the liquid's, which is lower. The vibrations come from finite differences, of 0.007 Å in the gas and 0.015 Å in the crystal, in a cell of 444 atoms at one k-point, with Phonopy and no dipole–dipole correction. Imaginary modes count as real, and none as under 8 cm⁻¹. By our own approximation, each group that can turn has a weak further spring, so that its entropy tends to a free rotor's and doesn't grow without limit.", "known_errors": ["In a check against measurements, rev-vdW-DF2 met our marks for enthalpies and temperatures, but missed our mark for changes between like compounds. They're mostly halides, carbonyls, cyclopentadienyls and β-diketonates, with no amide or alkoxide. Some vibrations, single points and gases' shapes were redone after its first scores.", "On 69 measured crystals the enthalpy's mean error was 13% in rev-vdW-DF2, 13% in r²SCAN-D4, 19% in r²SCAN+rVV10 and 11% in PBE0-D4, with biases of +8%, +3%, +17% and +3%. Part of that is the measurements', as two of one compound differ by 13% on average, in the 39 that have several. In rev-vdW-DF2 the change between 92 like pairs was off by 14 kJ/mol (81% of its mean size), with the right sign in 40 of the 53 changes of 10 kJ/mol or more.", "On 29, the kelvins at which a measured pressure is reached were off by 8%, 12%, 8% and 12%, in that order of methods, and the pressures by a mean 1.0, 1.6, 1.0 and 1.7 powers of ten. For the 16 metal-organics, hypothetical packings included, log10 of the calculated pressure over the measured one averaged +1.2, +1.9, +0.1 and +2.4, and 9 M(acac)3's entropies of sublimation were 12 to 20% too high, which r²SCAN+rVV10's high enthalpies offset.", "Hypothetical packings were off by 24% in 25 enthalpies and 15% in 6 temperatures, in rev-vdW-DF2. The worst temperature, ZrBr4's, was off by -44%.", "A second DFT program, our DFT code, repeated 44 early crystals' static energies on the same structures. It differed by a mean 1.5% in r²SCAN+rVV10, but was always lower in rev-vdW-DF2: by 4 to 7% for compounds with carbon, and by up to 18% for halides.", "In small crystals, 680 eV (six tested) or finer grids (five) moved the static energies by 0.6% at most. Another 3 Å on the least vacuum and the mesh's least repeat (eleven) moved them by up to 0.3%, or 2% in SbI3. A larger cell for the vibrations moved six crystals' entropies by up to 1.6%, and their lowest optical modes by up to 7%, but in 39 whose first cell had forces of over 0.04 eV/Å it moved the entropy by up to 6%, and in 17 of those a low mode by 10 to 58%. ", "For a random 30 early molecules of over 35 atoms, a longer search of the gas's shapes, from another seed, gained at most 0.6 kJ/mol (0.3% of the static energy). "], "spin": {"net_unpaired_electrons": "0", "about": "No other spin of the crystal's own molecule was calculated. The monomer's spin was chosen separately."}, "sublimation": [{"change": "Zr2(NMe2)8, crystal → Zr2(NMe2)8, gas", "static_energy_kJ_per_mol": {"rev-vdW-DF2": 144.2, "r²SCAN-D4": 128.4, "r²SCAN+rVV10": 153.8, "PBE0-D4": 112.9, "range": "40.9 kJ/mol, 30% of their mean size"}, "enthalpy_at_298_K_kJ_per_mol": {"rev-vdW-DF2": 141.2, "r²SCAN-D4": 125.4, "r²SCAN+rVV10": 150.8, "PBE0-D4": 109.9, "range": "40.9 kJ/mol, 31% of their mean size"}, "entropy_at_298_K_and_1_bar_J_per_mol_K": 242, "zero_point_change_kJ_per_mol": -2.3}, {"change": "1/2 Zr2(NMe2)8, crystal → ZrC8H24N4 (the monomer), gas", "static_energy_kJ_per_mol": {"rev-vdW-DF2": 106.9, "r²SCAN-D4": 100.1, "r²SCAN+rVV10": 121.4, "PBE0-D4": 79.9, "range": "41.5 kJ/mol, 41% of their mean size"}, "enthalpy_at_298_K_kJ_per_mol": {"rev-vdW-DF2": 100.3, "r²SCAN-D4": 93.5, "r²SCAN+rVV10": 114.8, "PBE0-D4": 73.3, "range": "41.5 kJ/mol, 43% of their mean size"}, "entropy_at_298_K_and_1_bar_J_per_mol_K": 293, "zero_point_change_kJ_per_mol": -8.7}], "vapour_pressure_over_the_crystal": {"°C": [-25, 25, 75], "log10_Pa": {"r²SCAN-D4": [0.6, 3.9, 6.3], "r²SCAN+rVV10": [-3.9, 0.2, 3.1], "PBE0-D4": [4.9, 7.5, 9.3]}, "K_at_which_it_is_133_Pa_(1_Torr)": {"rev-vdW-DF2": 288, "r²SCAN-D4": 269, "r²SCAN+rVV10": 330, "PBE0-D4": 211, "range": "119 K, 43% of their mean size"}, "share_of_the_molecules_there": {"Zr2(NMe2)8": {"rev-vdW-DF2": 8.3e-11, "r²SCAN-D4": 1.4e-09, "r²SCAN+rVV10": 4.3e-09, "PBE0-D4": 2e-12}, "ZrC8H24N4 (the monomer)": {"rev-vdW-DF2": 1.0, "r²SCAN-D4": 1.0, "r²SCAN+rVV10": 1.0, "PBE0-D4": 1.0}}}, "parts_of_the_first_static_energy_kJ_per_mol": {"parting_the_rigid_molecules_in_rev-vdW-DF2": 147.7, "their_relaxing_in_the_gas_in_rev-vdW-DF2": -3.5, "the_D4_term_of_r²SCAN-D4": 87.3, "the_D4_term_of_PBE0-D4": 132.4}, "in_rev-vdW-DF2": {"mean_bonds_Å": {"relaxed_crystal": {"Zr–N": 2.182, "Zr to Zr (bridged, and perhaps no bond)": 3.55}, "gas": {"Zr–N": 2.184, "Zr to Zr (bridged, and perhaps no bond)": 3.533}}, "crystal": {"density_g_per_cm3": 1.419, "short_contacts_between_molecules_Å": {"C···H": 2.88, "H···H": 2.35, "C···C": 3.52}, "lowest_optical_modes_at_Γ_cm-1": "22 29 30 36 40 46 46 53 54 55 57 58", "space_group": "C2/c", "hall_symbol": "-C 2yc", "cell_Å_and_degrees": [20.255, 8.459, 15.769, 90.0, 111.992, 90.0], "fractional_sites": "Zr 0.0854 0.7783 0.2429; N 0.1167 0.7265 0.1327; N 0.0940 0.0206 0.2588; N 0.1768 0.6781 0.3406; N 0.4715 0.2005 0.1578; C 0.1473 0.5757 0.1237; C 0.1090 0.8266 0.0552; C 0.0545 0.1224 0.1825; C 0.1441 0.1100 0.3339; C 0.2402 0.7430 0.3306; C 0.1970 0.5470 0.4040; C 0.4356 0.2763 0.0684; C 0.4900 0.0362 0.1463; H 0.1118 0.5060 0.0641; H 0.1584 0.5026 0.1855; H 0.1983 0.5913 0.1133; H 0.1611 0.8468 0.0483; H 0.0732 0.7738 0.9891; H 0.0873 0.9435 0.0615; H 0.0227 0.2119 0.2019; H 0.0168 0.0540 0.1252; H 0.0905 0.1874 0.1559; H 0.1752 0.0309 0.3903; H 0.1165 0.1974 0.3617; H 0.1821 0.1775 0.3120; H 0.2684 0.6529 0.3050; H 0.2787 0.7867 0.3971; H 0.2269 0.8429 0.2820; H 0.1513 0.4974 0.4162; H 0.2370 0.5837 0.4716; H 0.2221 0.4496 0.3790; H 0.4686 0.2708 0.0261; H 0.4249 0.4015 0.0778; H 0.3836 0.2210 0.0291; H 0.4486 0.9493 0.1446; H 0.0390 0.4968 0.2038; H 0.0011 0.5215 0.0833"}, "gas": {"Zr2(NMe2)8": {"search": "The learned potential OrbMol-v2 relaxed 40 shaken starts, with any groups turned, and no other isomer tried. DFT relaxed the shape that it has in the crystal's start, and the potential's lowest. They ended within 0.3 kJ/mol.", "ligand_atoms_at_bonding_distance": "Zr has 5 N (×2)", "dipole_D": 0.25, "symmetry_within_0.3_Å": {"symmetry_number": 2, "is_chiral": true}, "lowest_modes_cm-1": "28 42 47 56 63 65 72 72 80 84 98 99", "structure_Å": "Zr -0.561 -1.210 1.158; Zr 0.563 1.183 -1.184; N 0.437 -2.730 2.221; N -0.906 0.282 2.549; N -2.308 -2.329 0.961; N 0.745 2.597 0.315; N -0.406 2.183 -2.765; N 2.378 1.081 -2.203; N 1.282 -0.830 -0.118; N -1.225 -0.192 -0.899; C 0.309 -4.139 1.903; C 1.350 -2.548 3.332; C 0.195 0.867 3.294; C -2.191 0.645 3.121; C -2.786 -2.719 2.283; C -3.065 -3.006 -0.065; C 1.974 3.241 0.745; C -0.427 3.281 0.833; C -0.183 1.868 -4.163; C -1.389 3.242 -2.642; C 2.802 2.426 -2.575; C 3.228 0.097 -2.830; C 2.562 -0.576 0.556; C -2.553 0.410 -0.721; C 1.303 -2.160 -0.743; C -1.136 -0.822 -2.224; H 1.275 -4.587 1.576; H -0.424 -4.297 1.095; H -0.027 -4.728 2.784; H 0.988 -3.069 4.246; H 2.364 -2.957 3.118; H 1.472 -1.485 3.588; H 0.114 1.970 3.351; H 1.164 0.642 2.817; H 0.233 0.489 4.338; H -3.014 0.175 2.561; H -2.347 1.744 3.099; H -2.276 0.327 4.182; H -2.727 -3.818 2.437; H -3.844 -2.417 2.435; H -2.186 -2.249 3.081; H -2.711 -2.739 -1.069; H -4.147 -2.754 -0.015; H -2.997 -4.113 0.035; H 2.017 4.304 0.426; H 2.852 2.727 0.326; H 2.069 3.231 1.851; H -0.411 3.346 1.938; H -1.353 2.750 0.557; H -0.502 4.320 0.447; H -1.102 1.486 -4.661; H 0.602 1.102 -4.273; H 0.136 2.765 -4.738; H -1.050 4.173 -3.148; H -1.585 3.495 -1.589; H -2.364 2.970 -3.105; H 3.832 2.638 -2.215; H 2.134 3.191 -2.144; H 2.796 2.573 -3.676; H 3.216 0.188 -3.939; H 2.916 -0.924 -2.576; H 4.289 0.208 -2.518; H 2.798 -1.369 1.292; H 2.526 0.389 1.089; H 3.401 -0.516 -0.162; H -2.784 1.128 -1.531; H -2.601 0.947 0.240; H -3.352 -0.354 -0.704; H 1.707 -2.164 -1.773; H 0.280 -2.590 -0.832; H 1.892 -2.873 -0.140; H -1.481 -1.873 -2.244; H -0.088 -0.855 -2.596; H -1.717 -0.256 -2.973"}, "ZrC8H24N4 (the monomer)": {"search": "The learned potential OrbMol-v2 relaxed 40 shaken starts, with its groups turned and its ligands swung about the metal. DFT relaxed the shape that it has in the crystal's start, and the potential's lowest. They ended within 0.3 kJ/mol.", "net_unpaired_electrons": 0, "ligand_atoms_at_bonding_distance": "Zr has 4 N", "dipole_D": 0.0, "symmetry_within_0.3_Å": {"symmetry_number": 2}, "lowest_modes_cm-1": "7i 7i 30 45 57 63 63 64 70 132 132 147", "structure_Å": "Zr 0.000 0.000 0.000; N 1.138 1.130 1.303; N -1.337 -1.170 1.056; N 1.247 -1.223 -1.104; N -1.048 1.263 -1.255; C 1.669 0.455 2.476; C 1.452 2.544 1.290; C -1.640 -2.582 0.942; C -2.058 -0.534 2.146; C 2.651 -1.536 -0.927; C 0.690 -1.831 -2.301; C -2.463 1.574 -1.305; C -0.301 1.910 -2.321; H 2.777 0.506 2.517; H 1.387 -0.614 2.475; H 1.284 0.897 3.420; H 1.029 3.026 0.394; H 1.042 3.067 2.180; H 2.548 2.721 1.288; H -1.383 -3.136 1.870; H -1.072 -3.034 0.114; H -2.720 -2.756 0.751; H -3.158 -0.583 1.999; H -1.783 0.534 2.228; H -1.835 -1.009 3.125; H 3.263 -1.187 -1.786; H 2.819 -2.630 -0.834; H 3.043 -1.054 -0.018; H -0.372 -1.550 -2.427; H 0.737 -2.940 -2.263; H 1.228 -1.511 -3.219; H -2.647 2.664 -1.204; H -3.000 1.063 -0.491; H -2.923 1.256 -2.265; H -0.677 1.622 -3.326; H 0.768 1.630 -2.277; H -0.357 3.017 -2.254"}}}, "doubts": ["Some of these results are doubtful; see the notes after them."], "notes_on_the_results": {"doubts": ["Free ZrC8H24N4 (the monomer) has 2 modes under 15 cm⁻¹ in size. Unless it's only a group's turning, such a mode swings too far in the harmonic model, and each may overstate the pressure two to four times."]}, "run_times": ["r²SCAN single point on a molecule, to choose its spin, in VASP (74 atoms): 63 s on 32 vCPUs (AMD EPYC).", "rev-vdW-DF2 relaxation of a crystal and its cell in VASP (148 atoms): 2,164 s on 16 vCPUs (Intel Xeon).", "rev-vdW-DF2 force constants of a crystal by finite differences in VASP, 28 runs (444 atoms): 2,157 to 4,220 s each on 32 vCPUs (AMD EPYC, Intel Xeon).", "phonons and free energies from the force constants, in Phonopy (148 atoms): 9 s on 4 vCPUs (Intel Xeon).", "single points on a crystal, up to r²SCAN+rVV10, in VASP (148 atoms): 709 s on 16 vCPUs (AMD EPYC).", "single points on a crystal, up to PBE0, in VASP (148 atoms): 4,054 s on 16 vCPUs (AMD EPYC).", "rev-vdW-DF2 single point on a molecule in its crystal's shape, in VASP (74 atoms): 119 s on 32 vCPUs (Intel Xeon).", "a search of a molecule's shapes, with the learned potential OrbMol-v2, 3 runs (37 to 74 atoms): 205 to 355 s each on 8 vCPUs (AMD EPYC, Intel Xeon).", "rev-vdW-DF2 relaxation of a molecule in VASP, 2 runs (74 atoms): 801 to 1,063 s each on 32 vCPUs (AMD EPYC).", "rev-vdW-DF2 force constants of a molecule by finite differences in VASP, 9 runs (74 atoms): 1,258 to 2,109 s each on 32 vCPUs (AMD EPYC, Intel Xeon).", "single points on a molecule, up to r²SCAN+rVV10, in VASP (74 atoms): 666 s on 32 vCPUs (AMD EPYC).", "single points on a molecule, up to PBE0, in VASP (74 atoms): 442 s on 32 vCPUs (Intel Xeon).", "r²SCAN single point on a molecule, to choose its spin, in VASP (37 atoms): 307 s on 16 vCPUs (Intel Xeon).", "rev-vdW-DF2 relaxation of a molecule in VASP, 2 runs (37 atoms): 358 to 942 s each on 16 vCPUs (AMD EPYC, Intel Xeon).", "rev-vdW-DF2 force constants of a molecule by finite differences in VASP, 2 runs (37 atoms): 1,133 to 1,515 s each on 16 vCPUs (AMD EPYC).", "single points on a molecule, up to r²SCAN+rVV10, in VASP (37 atoms): 291 s on 16 vCPUs (AMD EPYC).", "single points on a molecule, up to PBE0, in VASP (37 atoms): 324 s on 16 vCPUs (AMD EPYC)."]}